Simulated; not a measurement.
{"formula": "SnSiSe4", "space_group": "P-42c", "property": "Seebeck coefficient against doping and temperature", "of": {"carriers": "electrons"}, "method": {"name": "Boltzmann equation at a constant relaxation time, on HSE06's bands with spin–orbit coupling, as our own script fitted them to its levels and r²SCAN's", "program": "The DFT code and BoltzTraP2 26.3.1", "known_error": "In our tests on 16 doped crystals with gaps under 1 eV in r²SCAN, it missed 66 measured coefficients by 20 μV/K in the median, and nine in ten by under 70. Our checks add no k-points between the lines that a note describes, so a value can occasionally be off by several times what they show, above all where many bands cross near an edge, as in a supercell."}, "notes": ["Each mass is that of one parabolic band with as many electrons and the same conductivity or Seebeck coefficient.", "The values without an axis are for grains of all orientations side by side.", "While one sign of carrier conducts, the coefficient depends on how the relaxation time changes with energy, and not on its length. The second set of values has scattering in proportion to the density of states, which in doped crystals missed measurements by more, nearly always falling short, and sometimes had the wrong sign.", "Doping only moves the Fermi level in the static crystal's bands, which is crude at 10²¹ per cm³. Phonon drag and polarons are left out, and whether the crystal can be so doped or so heated isn't calculated."], "caution": "Some of these results are doubtful; see the notes after them.", "structure": {"cell": {"a": 5.861, "c": 9.689}, "sites": [["Sn", "2e", 0, 0, 0], ["Si", "2b", 0.5, 0, 0.25], ["Se", "8n", 0.2544, 0.2829, 0.6296]], "relaxed_in": "r²SCAN+rVV10", "starting_structure": "a calculated one from the Alexandria database"}, "values": {"net_doping_per_cm3": [1e+18, 1e+19, 1e+20, 1e+21], "seebeck_coefficient_microvolt_per_K": {"300 K": [-285, -121, -50, null], "600 K": [-400, -218, -94, null], "900 K": [-474, -285, -132, null]}, "seebeck_coefficient_with_scattering_by_density_of_states_microvolt_per_K": {"300 K": [-231, -67, -21, null], "600 K": [-317, -134, -40, null], "900 K": [-379, -190, -61, null]}, "seebeck_coefficient_by_axis_microvolt_per_K": {"a": {"300 K": [-285, -122, -50, null], "600 K": [-401, -219, -95, null], "900 K": [-476, -286, -133, null]}, "c": {"300 K": [-283, -120, -49, null], "600 K": [-397, -216, -92, null], "900 K": [-471, -282, -129, null]}}, "conductivity_over_relaxation_time_1e18_per_ohm_m_s": {"300 K": [0.14, 1.3, 11, null], "600 K": [0.13, 1.2, 10, null], "900 K": [0.12, 1.1, 9.8, null]}, "conductivity_over_relaxation_time_by_axis_1e18_per_ohm_m_s": {"a": {"300 K": [0.14, 1.3, 11, null], "600 K": [0.13, 1.2, 10, null], "900 K": [0.12, 1.1, 9.9, null]}, "c": {"300 K": [0.14, 1.3, 10, null], "600 K": [0.13, 1.2, 10, null], "900 K": [0.11, 1.1, 9.6, null]}}, "undoped_seebeck_coefficient_microvolt_per_K": {"600 K": -866, "900 K": -606}, "undoped_seebeck_coefficient_with_scattering_by_density_of_states_microvolt_per_K": {"600 K": -969, "900 K": -632}, "undoped_seebeck_coefficient_by_axis_microvolt_per_K": {"a": {"600 K": -890, "900 K": -620}, "c": {"600 K": -821, "900 K": -579}}, "undoped_conductivity_over_relaxation_time_1e18_per_ohm_m_s": {"600 K": 6.8e-05, "900 K": 0.0064}, "undoped_conductivity_over_relaxation_time_by_axis_1e18_per_ohm_m_s": {"a": {"600 K": 6.7e-05, "900 K": 0.0064}, "c": {"600 K": 7e-05, "900 K": 0.0065}}, "undoped_carriers_of_each_sign_per_cm3": {"600 K": 490000000000000.0, "900 K": 5.2e+16}, "fermi_level_above_the_conduction_band_bottom_eV": {"300 K": [-0.02, 0.08, 0.27, null], "600 K": [-0.1, 0.04, 0.26, null], "900 K": [-0.21, -0.02, 0.23, null]}, "conductivity_mass_in_electron_masses": {"300 K": [0.2, 0.21, 0.27, null], "600 K": [0.22, 0.23, 0.28, null], "900 K": [0.25, 0.25, 0.29, null]}, "seebeck_mass_in_electron_masses": {"300 K": [0.19, 0.21, 0.36, null], "600 K": [0.24, 0.26, 0.36, null], "900 K": [0.29, 0.3, 0.37, null]}, "highest_power_factor_over_relaxation_time_1e10_W_per_m_K2_s": {"300 K": 2.7, "600 K": 9.1, "900 K": 17}, "doping_at_that_power_factor_per_cm3": {"300 K": 6e+19, "600 K": 9e+19, "900 K": 1e+20}, "seebeck_coefficient_at_that_power_factor_microvolt_per_K": {"300 K": -63, "600 K": -101, "900 K": -119}, "with_a_coefficient_of_at_least_100_microvolt_per_K": {"highest_power_factor_over_relaxation_time_1e10_W_per_m_K2_s": {"300 K": 2.1}, "doping_at_that_power_factor_per_cm3": {"300 K": 2e+19}, "seebeck_coefficient_at_that_power_factor_microvolt_per_K": {"300 K": -101}}, "gap_of_these_bands_eV": 1.22}, "ground_state": {"method": "r²SCAN+rVV10", "program": "dft", "energy_above_hull_meV_per_atom": 33, "magnetic_order": "none"}, "notes_on_the_results": {"notes": ["The bands are r²SCAN's, corrected by a fit to HSE06's own levels at 36 k-points. Near the edges the fit misses a point that is left out of it by about 4 meV, on average.", "The bands have a gap of 1.22 eV, against a gap of 0.71 eV in r²SCAN with spin–orbit coupling.", "Within 0.3 eV of their bottom, the conduction bands have minima at Γ (one valley) and at M (one valley, 0.14 eV higher). Valleys with a barrier of under 15 meV between them count as one. Where two bands cross, the interpolation can make the crossing look like a valley.", "The sums count the calculated bands' states within 1.2 eV of the band edges, with BoltzTraP2's limit on the Fermi function's argument (fd._FD_XMAX) set to 60. For the second set, our script finds the mean squared velocity at each energy in bins of 0.005 meV, on up to eight randomly shifted k-meshes.", "BoltzTraP2 interpolated the bands from 477 k-points that symmetry leaves distinct, and misses further points near the edges by about 1 meV. The crystal's lattice planes lie up to 9.7 Å apart, so each k-point near a band edge was put on a line of 16 across the zone, at right angles to those planes. As a check, the sums were repeated with lines of half as many, and with a Fourier series that is smoother from one line to the next, each time with other random shifts. That changes the given tables of Seebeck coefficients and conductivities by 3% or less, with a coefficient's size taken as at least 86 μV/K and at most 500.", "The undoped values hang on the gap, and the coefficient above all on the assumption that electrons and holes have the same relaxation time. At 600 and 900 K they hold only for a perfect crystal, since a real one's defects can outnumber so few carriers. At 300 K so few carriers cross the gap that they aren't given.", "A null Seebeck coefficient at one doping is where the Fermi level would lie over 0.5 eV beyond the gap, which wasn't calculated.", "The highest power factor is sought among the dopings of 10¹⁷ to 10²¹ per cm³ that give the coefficient the carriers' own sign, and leave the Fermi level within 0.5 eV of the gap. At 300 K its coefficient is under 100 μV/K in size, so the carriers' own conduction of heat would leave a poor thermoelectric.", "The remaining notes are on the crystal's structure and ground state.", "At its size, the gap in r²SCAN+rVV10 is typically 20 to 40% too narrow, by our tests, and can be under half the real one."]}, "run_times": {"this_property": ["r²SCAN single point, 2 runs (12 atoms): 15 s (36 k-points) and 28 s (128 k-points) on 4 vCPUs (AMD EPYC).", "r²SCAN single point with band energies (12 atoms, 64 k-points, bands at 63 k-points): 20 s on 16 vCPUs (AMD EPYC).", "r²SCAN single point with band energies (12 atoms, 64 k-points, bands at 11 k-points): 20 s on 4 vCPUs (AMD EPYC).", "r²SCAN+SOC single point with band energies, 5 runs (12 atoms, 75 k-points): from 22 s (bands at 6 k-points) to 72 s (bands at 59 k-points) on 16 vCPUs (Intel Xeon), summing to 4.0 min.", "Gaussian-process model of a hybrid's correction to the bands, 3 runs: 1 s each on 4 vCPUs (AMD EPYC), summing to 3 s.", "HSE06+SOC single point with band energies, 4 runs (12 atoms, 18 k-points, light settings): from 2.5 min (bands at 9 k-points) to 3.6 min (bands at 6 k-points) on 32 vCPUs (Intel Xeon), summing to 12 min.", "r²SCAN+SOC single point with band energies, 4 runs (12 atoms, 75 k-points): from 89 s (bands at 89 k-points) to 2.1 min (bands at 88 k-points) on 16 vCPUs (Intel Xeon), summing to 6.8 min.", "BoltzTraP2, band interpolation and Boltzmann transport, 3 runs (12 atoms, 18 bands): from 18 s to 18 s (both of those: 477 irreducible k-points) on 4 vCPUs (Intel Xeon), summing to 54 s.", "BoltzTraP2, band interpolation and search for valleys (12 atoms, 18 bands, 129 irreducible k-points): 3 s on 4 vCPUs (Intel Xeon).", "Together these used 9.3 vCPU-hours."]}}